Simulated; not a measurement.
{"film": "amorphous In–Ga–Zn oxide (In:Ga:Zn = 1:4:1)", "defect": "one added H", "series": "Added H atoms in amorphous In–Ga–Zn oxide (In:Ga:Zn = 1:4:1), from site to site", "method": "Plane-wave PAW DFT in our DFT code, at the one k-point (¼, ¼, ¼) and at the film's own fixed lattice. r²SCAN found the structures, with the middle of a smooth cutoff at 330 eV in the searches and then at 540 eV. HSE06, DD-PBE0 and HISS are single points at those structures, at 510 eV. DD-PBE0 has 1/ε∞ = 0.294 of exact exchange, by the film's calculated ε∞, and HISS is a double range-separated hybrid. An even number of electrons was relaxed without spin, and then tested for a lower magnetic state in r²SCAN, but in the hybrids only at saddles with a narrow gap. \"HSE06, relaxed\" is no single point, but has each structure converged again in HSE06. At each charge DFT relaxed starting structures about the site, and for a full shell that stayed there a learned potential proposed more. The lowest form at the site was taken, which needn't be the lowest in the cell. Where hops were searched, it then settled, step by step, into any lower minimum that it reaches with its electrons kept, either over less than 0.2 eV or, if that minimum is no hop away, by a way no higher than its lowest hop. Values are for the settled form unless they say otherwise. H was searched throughout one sphere, of radius 3.5 Å about an O, so its forms lie at different places. At +1 it's a hydroxyl. At −1 it was searched as H⁻ on metal, and separately as a hydroxyl beside two electrons that metals trap within 4.2 Å of the H, and a level takes the lower of those in each method unless it says otherwise. That second search mostly began by drawing two metals together as the O between them made way. It had no learned potential, hops or settling, so how fast its form arises is unknown, and charge 0 wasn't started from it. A hop moves an O or H by over 1.5 Å to another site, or changes what an H is bonded to. It keeps any trapped electrons at every minimum and saddle on its way, and in r²SCAN has a barrier back of at least 0.15 eV. Its barrier is r²SCAN's highest saddle over the start, with no zero-point energy or correction for images. Where it has several, those within 0.1 eV of that one were tested too, and some lower ones, as where its prefactor is large. Its rate adds the waiting time over any of them that lengthens the wait by a quarter or more in some method. An untested one may still be the slowest. A rate is along that one way, and counts no time in any minimum but the start. A hop's end may fall further. A single hop may be undone, so these aren't the activation energies of diffusion. Climbing-image nudged elastic bands (NEBs) ran towards the likeliest neighbouring minima. A saddle was sought at each hump, and any that converged was relaxed down both sides, until saddles, or NEBs with no hump, joined the two ends, or a few rounds had run. The lowest hops found are given, with each sort of end in turn. Rates are from harmonic transition-state theory with quantum modes and no thermal expansion, times Skodje and Truhlar's tunnelling factor for a parabolic barrier. A prefactor is one saddle's rate divided by exp(−barrier/kT), so it includes the zero-point energy, which the barrier leaves out. Every method's rate has r²SCAN's prefactor, in which any other mode within 15 cm⁻¹ of zero counts as 15. The modes are the whole cell's, at the lower cutoff. Structures and charges are r²SCAN's. In, Ga and Zn count as bonded to O within 2.65, 2.35 and 2.5 Å, and to H within 2.45, 2.2 and 2.25. A bond to O is broken or made if it passes that by 0.15 Å on both sides. Coordinates are in Å from the O, the vacant site, the H or the middle of two H.", "film's_making": "The film is modelled by 8 cubic, periodic and stoichiometric cells of 174 atoms, with no surface and no hydrogen of their own. A learned potential cooled each from a melt, at 10 K/ps from 1,900 to 700 K, at no pressure. r²SCAN relaxed the cells to zero pressure, though a cube keeps a shear stress of about 1 GPa, and aged them: it put a vacancy (neutral, and +2) or a proton at each O, or a hydride beside each metal atom, relaxed, undid that and relaxed again, and kept any form that was over 0.04 eV lower with no O–O or metal–metal bond. A wider search can still find lower ones. A sputtered or ALD film isn't made so, and its structure may differ.", "known_errors": "At 34 sites r²SCAN's search was repeated with twice the effort and another seed. Of their 50 lowest barriers, 37 stayed within 0.05 eV. The rest moved by a median of 24%, and three several-fold, mostly as the defect began in another form. At the full cutoff and with opposite finite differences, 12 hops' r²SCAN prefactors moved by 0.08 of a decade (root mean square; 20%), but the harmonic approximation itself wasn't tested. Converged again in cells eight times as large, in r²SCAN at the lower cutoff, 61 barriers moved by 0.10 eV (root mean square; 12% of their mean), and most where the defect rearranges the film widely. Nine more had saddles whose filled level lay over r²SCAN's conduction edge or within 0.3 eV of it, and at least four of those ionised. Even with their electrons kept at the defect, the nine fell by 25% on average (17% in HSE06 at those structures), and two by over 75%. At the same structures, 31 r²SCAN barriers differed in VASP by 0.05 eV (root mean square; 6%). Against the RPA at the same structures, 36 barriers of defects with H were on average 12% lower in r²SCAN, and 7 to 8% in HSE06 and DD-PBE0, while HISS's scattered by 12%. For 24 of bare vacancies, the root mean square difference was 5% in HSE06 and DD-PBE0, 10% in r²SCAN and 14% in HISS. ", "lab_check": "We found no measurement of single hops in a film, or of H⁻'s, so only H⁺'s long-range diffusion was tested. For H⁺ in crystalline In₂O₃, HSE06's diffusivity at 450 °C was 6 times the measured one, within our bar of 30 times, but its activation energy was 44% (0.21 eV) too high, which misses our bar of 25%. In amorphous InGaZnO₄, HSE06's diffusivity (a geometric mean of eight cells) was off from four measured ones by a factor of 12 (from the logarithms' root mean square), within the bar of 30, being about 12 times too low at 100 °C and 19 times too high at 400. Its activation energy was 54% (0.44 eV) over the slope through those four, which misses the bar of 25%, and the other methods' were 46 to 68% over. The search was widened after the first comparison, in which HSE06 had a factor of 14 and 61%. The four are from one study, by way of a later paper's figure, of films rich in H whose ratio we took to be 1:1:1, and don't lie on one line: deuterium's slope up to 200 °C is 0.89 eV, and H's from 300 °C is 1.29. In crystalline ZnO, where we set no bar as measured slopes disagree, HSE06's diffusivity at 300 °C was about 85 times two measured ones, which traps may lower. Models of films' anneals and transistors' drift that were built on like calculations have missed their tests against measurements.", "cell": {"atoms": "In12 Ga48 Zn12 O102", "side_Å": 12.95, "film's_density_g/cm³": 5.53}, "site": "cell 3, site 107, an O that was chosen at random, apart from its cell's others", "charges": [{"charge": "+1", "start": {"hydrogen_is": "a hydroxyl", "hydrogen": [{"nearest_O_Å": 1.022, "next_O_Å": 1.52, "between_those_O_Å": 2.54, "nearest_O's_metals": "Ga at 1.91 Å (5 O), In at 2.22 Å (5 O), Ga at 2.30 Å (5 O)", "Bader_charge_e": 0.62}]}, "search": "30 relaxations at neighbouring places, 68 NEBs and 81 saddles", "hops": [{"hop": "the proton moves to another O", "saddles_on_the_way": 2, "H_moves_Å": [2.11], "film's_change": {"furthest_move": "Ga by 0.44 Å"}, "saddle": {"its_unstable_mode_moves_most": "H", "hydrogen": [{"nearest_O_Å": 1.198, "next_O_Å": 1.31, "between_those_O_Å": 2.5, "nearest_O's_metals": "Ga at 1.92 Å (4 O), Ga at 1.99 Å (4 O), Ga at 2.25 Å (5 O)", "Bader_charge_e": 0.61}], "atoms_within_3.5_Å_of_the_moving_H_xyz": "H 0.00 0.00 0.00; O -0.27 1.12 0.33; O 0.45 -1.17 -0.38; Ga 2.18 -0.83 0.19; Ga 1.09 1.75 -1.34; O 2.26 0.99 -0.11; Ga -2.17 1.30 0.16; Ga 0.27 1.39 2.23; O 0.40 0.61 -2.61; Zn -1.02 -2.51 -0.03; O -0.01 -0.32 2.85; O -2.61 0.16 1.51; O -2.74 0.93 -1.51; Ga -1.72 -1.02 2.67; In -1.61 0.00 -2.97; O 2.49 -1.43 1.88", "imaginary_wavenumber_cm⁻¹": 955}, "end": {"hydrogen_is": "a hydroxyl", "hydrogen": [{"nearest_O_Å": 0.984, "next_O_Å": 2.06, "between_those_O_Å": 3.03, "nearest_O's_metals": "Ga at 1.95 Å (4 O), Ga at 2.00 Å (4 O)", "Bader_charge_e": 0.6}]}, "end_over_the_start_eV": {"r²SCAN": 0.61, "HSE06": 0.65, "DD-PBE0": 0.66, "HISS": 0.68, "HSE06, relaxed": 0.66}, "barrier_eV": {"r²SCAN": 0.85, "HSE06": 0.95, "DD-PBE0": 0.99, "HISS": 1.09, "HSE06, relaxed": 0.95}, "barrier's_range_across_methods": {"eV": 0.23, "percent_of_their_mean": 24}, "zero-point_change_eV": -0.14, "rates": {"100 °C": {"prefactor_THz": 340.0, "log10_of_the_rate_per_second": {"r²SCAN": 3.0, "HSE06": 1.8, "DD-PBE0": 1.2, "HISS": -0.1, "HSE06, relaxed": 1.7}, "range_in_decades": 3.1, "H's_rate_over_D's": 3.8}, "250 °C": {"prefactor_THz": 100.0, "log10_of_the_rate_per_second": {"r²SCAN": 5.8, "HSE06": 4.9, "DD-PBE0": 4.5, "HISS": 3.5, "HSE06, relaxed": 4.9}, "range_in_decades": 2.2, "H's_rate_over_D's": 2.5}, "400 °C": {"prefactor_THz": 57.0, "log10_of_the_rate_per_second": {"r²SCAN": 7.4, "HSE06": 6.7, "DD-PBE0": 6.4, "HISS": 5.6, "HSE06, relaxed": 6.7}, "range_in_decades": 1.7, "H's_rate_over_D's": 2.0}}}, {"hop": "the proton moves to another O", "saddles_on_the_way": 2, "at_the_highest": "H turns on its O", "H_moves_Å": [3.43], "film's_change": {"furthest_move": "O by 0.34 Å"}, "saddle": {"its_unstable_mode_moves_most": "H", "hydrogen": [{"nearest_O_Å": 0.957, "next_O_Å": 2.19, "between_those_O_Å": 2.96, "nearest_O's_metals": "Ga at 1.86 Å (4 O), In at 2.13 Å (5 O)", "Bader_charge_e": 0.55}], "atoms_within_3.5_Å_of_the_moving_H_xyz": "H 0.00 0.00 0.00; O -0.49 0.14 0.81; Ga 1.81 0.17 -1.06; O 1.16 -1.60 -0.93; Ga 0.35 1.22 2.08; In -2.35 -0.64 0.14; O 0.61 0.92 -2.26; O 2.13 1.49 0.20; O -2.19 0.02 -1.77; Ga -0.86 0.08 -3.00; O -1.76 -2.62 0.28; In 0.33 -3.12 0.60; O 0.21 -2.10 2.43; O 0.09 2.88 1.47; O 1.74 0.40 2.95", "imaginary_wavenumber_cm⁻¹": 666}, "end": {"hydrogen_is": "a hydroxyl", "hydrogen": [{"nearest_O_Å": 0.973, "next_O_Å": 2.32, "between_those_O_Å": 2.71, "nearest_O's_metals": "Ga at 1.94 Å (5 O), In at 2.13 Å (5 O), Zn at 2.21 Å (4 O)", "Bader_charge_e": 0.6}]}, "end_over_the_start_eV": {"r²SCAN": 0.25, "HSE06": 0.28, "DD-PBE0": 0.28, "HISS": 0.29, "HSE06, relaxed": 0.28}, "barrier_eV": {"r²SCAN": 0.89, "HSE06": 0.88, "DD-PBE0": 0.86, "HISS": 0.78, "HSE06, relaxed": 0.88}, "barrier's_range_across_methods": {"eV": 0.11, "percent_of_their_mean": 13}, "zero-point_change_eV": 0.01, "other_saddles_that_slow_it": [{"over_r²SCAN's_highest_eV": {"r²SCAN": -0.12, "HSE06": -0.06, "DD-PBE0": -0.01, "HISS": 0.14}, "imaginary_wavenumber_cm⁻¹": 1237, "zero-point_change_eV": -0.11, "prefactor_THz": {"100 °C": 570.0, "250 °C": 140.0, "400 °C": 74.0}}], "rates": {"100 °C": {"prefactor_THz": 13.0, "log10_of_the_rate_per_second": {"r²SCAN": 1.0, "HSE06": 1.2, "DD-PBE0": 1.5, "HISS": 2.0, "HSE06, relaxed": 1.2}, "range_in_decades": 1.0, "H's_rate_over_D's": 1.3}, "250 °C": {"prefactor_THz": 16.0, "log10_of_the_rate_per_second": {"r²SCAN": 4.6, "HSE06": 4.7, "DD-PBE0": 4.9, "HISS": 5.1, "HSE06, relaxed": 4.7}, "range_in_decades": 0.5, "H's_rate_over_D's": 1.2}, "400 °C": {"prefactor_THz": 18.0, "log10_of_the_rate_per_second": {"r²SCAN": 6.6, "HSE06": 6.6, "DD-PBE0": 6.8, "HISS": 6.8, "HSE06, relaxed": 6.6}, "range_in_decades": 0.2, "H's_rate_over_D's": 1.2}}, "notes": ["Its rates, and H's over D's (in r²SCAN), count the other saddle given too, while the barrier and the prefactor beside them are those of r²SCAN's highest alone. A height over it is from single points at both saddles, as the search left them, with spin tested only at a narrow gap. Relaxed HSE06 takes HSE06's."]}, {"hop": "the proton moves to another O", "saddles_on_the_way": 3, "H_moves_Å": [3.75], "film's_change": {"furthest_move": "Zn by 0.44 Å", "bonds_broken": "1 In–O"}, "saddle": {"its_unstable_mode_moves_most": "H", "hydrogen": [{"nearest_O_Å": 1.175, "next_O_Å": 1.24, "between_those_O_Å": 2.37, "nearest_O's_metals": "Ga at 1.85 Å (4 O), Zn at 2.15 Å (5 O), In at 2.16 Å (5 O)", "Bader_charge_e": 0.6}], "atoms_within_3.5_Å_of_the_moving_H_xyz": "H 0.00 0.00 0.00; O 0.16 1.16 -0.06; O -0.60 -1.08 -0.13; Zn -1.87 0.60 0.34; In 0.19 0.61 -2.15; Zn 0.88 -1.91 0.89; O 1.87 -0.78 -1.68; Ga 1.57 2.10 0.68; O -1.94 1.01 -1.85; O 2.64 -0.89 1.18; O -1.97 0.44 2.31; Ga -1.72 -2.11 -1.41; O -0.50 -1.30 -2.76; Ga 3.17 -0.27 -0.52; O -0.35 -2.21 2.36; O 1.80 1.56 2.40; O 3.08 1.53 -0.17", "imaginary_wavenumber_cm⁻¹": 827}, "end": {"hydrogen_is": "a hydroxyl", "hydrogen": [{"nearest_O_Å": 0.982, "next_O_Å": 1.76, "between_those_O_Å": 2.72, "nearest_O's_metals": "Ga at 2.00 Å (5 O), Zn at 2.07 Å (4 O), Zn at 2.20 Å (4 O)", "Bader_charge_e": 0.58}]}, "end_over_the_start_eV": {"r²SCAN": 0.61, "HSE06": 0.6, "DD-PBE0": 0.58, "HISS": 0.54, "HSE06, relaxed": 0.6}, "barrier_eV": {"r²SCAN": 0.95, "HSE06": 0.98, "DD-PBE0": 0.99, "HISS": 1.02, "HSE06, relaxed": 0.98}, "barrier's_range_across_methods": {"eV": 0.07, "percent_of_their_mean": 7}, "zero-point_change_eV": -0.1, "rates": {"100 °C": {"prefactor_THz": 110.0, "log10_of_the_rate_per_second": {"r²SCAN": 1.2, "HSE06": 0.9, "DD-PBE0": 0.7, "HISS": 0.2, "HSE06, relaxed": 0.8}, "range_in_decades": 1.0, "H's_rate_over_D's": 3.6}, "250 °C": {"prefactor_THz": 43.0, "log10_of_the_rate_per_second": {"r²SCAN": 4.5, "HSE06": 4.2, "DD-PBE0": 4.1, "HISS": 3.8, "HSE06, relaxed": 4.2}, "range_in_decades": 0.7, "H's_rate_over_D's": 2.4}, "400 °C": {"prefactor_THz": 27.0, "log10_of_the_rate_per_second": {"r²SCAN": 6.3, "HSE06": 6.1, "DD-PBE0": 6.0, "HISS": 5.8, "HSE06, relaxed": 6.1}, "range_in_decades": 0.5, "H's_rate_over_D's": 2.0}}}], "notes": ["It also shifts to and from a neighbouring place, over less than 0.2 eV and with too low a barrier back to count as a hop."]}, {"charge": "−1", "start": {"hydrogen_is": "H on metal", "hydrogen": [{"nearest_O_Å": 2.425, "its_metals": "Ga at 1.70 Å (4 O), Ga at 1.75 Å (4 O)", "Bader_charge_e": -0.49}]}, "search": "22 relaxations at neighbouring places, 18 NEBs and 28 saddles", "ionising": "It can give electrons to the conduction band, as it becomes a hydroxyl. In r²SCAN the lowest such way found has its top 1.56 eV over the start. That is only an upper bound, and has no rate, since the band lies well over its true edge at this k-point.", "hops": [{"hop": "H moves among the metals", "saddles_on_the_way": 1, "H_moves_Å": [3.37], "film's_change": {"furthest_move": "O by 0.90 Å", "move_over_0.5_Å": "1 O", "bonds_broken": "1 In–O", "bonds_made": "1 In–O"}, "saddle": {"its_unstable_mode_moves_most": "H", "hydrogen": [{"nearest_O_Å": 2.327, "its_metals": "In at 1.86 Å (5 O), Ga at 2.15 Å (4 O)", "Bader_charge_e": -0.45}], "atoms_within_3.5_Å_of_the_moving_H_xyz": "H 0.00 0.00 0.00; In -1.73 0.26 0.65; Ga 0.50 -2.05 0.41; O 0.56 1.74 -1.44; O -0.83 -1.51 1.61; O -0.02 -2.19 -1.45; Ga 2.23 1.31 -0.80; O 2.24 1.14 1.05; O -2.58 -0.74 -1.14; O -2.04 2.19 0.00; O 2.24 -1.83 0.90; Ga -0.61 3.05 -0.80; Ga -0.56 -0.53 3.16; O -1.16 1.18 2.83; In -0.60 1.16 -3.10; Ga -1.85 -2.34 -1.72; Zn 2.60 -0.43 2.23", "imaginary_wavenumber_cm⁻¹": 96}, "end": {"hydrogen_is": "H on metal", "hydrogen": [{"nearest_O_Å": 2.427, "its_metals": "In at 1.82 Å (4 O)", "Bader_charge_e": -0.42}]}, "end_over_the_start_eV": {"r²SCAN": 0.4, "HSE06": 0.38, "DD-PBE0": 0.38, "HISS": 0.4, "HSE06, relaxed": 0.38}, "barrier_eV": {"r²SCAN": 0.8, "HSE06": 0.73, "DD-PBE0": 0.71, "HISS": 0.7, "HSE06, relaxed": 0.74}, "barrier's_range_across_methods": {"eV": 0.09, "percent_of_their_mean": 13}, "zero-point_change_eV": -0.04, "rates": {"100 °C": {"prefactor_THz": 14.0, "log10_of_the_rate_per_second": {"r²SCAN": 2.4, "HSE06": 3.3, "DD-PBE0": 3.5, "HISS": 3.6, "HSE06, relaxed": 3.2}, "range_in_decades": 1.2, "H's_rate_over_D's": 1.4}, "250 °C": {"prefactor_THz": 11.0, "log10_of_the_rate_per_second": {"r²SCAN": 5.4, "HSE06": 6.0, "DD-PBE0": 6.2, "HISS": 6.3, "HSE06, relaxed": 6.0}, "range_in_decades": 0.9, "H's_rate_over_D's": 1.3}, "400 °C": {"prefactor_THz": 10.0, "log10_of_the_rate_per_second": {"r²SCAN": 7.0, "HSE06": 7.6, "DD-PBE0": 7.7, "HISS": 7.7, "HSE06, relaxed": 7.5}, "range_in_decades": 0.7, "H's_rate_over_D's": 1.2}}}, {"hop": "H moves among the metals", "saddles_on_the_way": 1, "H_moves_Å": [3.55], "film's_change": {"furthest_move": "O by 0.37 Å"}, "saddle": {"its_unstable_mode_moves_most": "H", "hydrogen": [{"nearest_O_Å": 2.252, "its_metals": "Ga at 1.69 Å (4 O), Ga at 2.08 Å (4 O)", "Bader_charge_e": -0.45}], "atoms_within_3.5_Å_of_the_moving_H_xyz": "H 0.00 0.00 0.00; Ga -1.00 1.16 -0.71; Ga 0.56 -1.36 -1.46; O -0.12 0.19 -2.24; O -1.46 1.30 1.23; Zn -0.75 -0.30 2.20; O -1.15 -1.86 1.08; O 1.30 -2.18 0.07; O 1.94 1.86 0.30; O -0.39 2.82 -1.48; Ga 0.42 -2.78 1.70; O -0.80 -2.56 -1.93; O -2.86 1.39 -1.15; O 3.19 -0.06 -1.14; Ga 2.08 1.67 2.09; In 3.11 -1.34 0.55; O 0.71 -1.48 3.02; Ga -2.78 -2.06 0.37", "imaginary_wavenumber_cm⁻¹": 89}, "end": {"hydrogen_is": "H on metal", "hydrogen": [{"nearest_O_Å": 2.389, "its_metals": "Ga at 1.71 Å (4 O), Zn at 1.73 Å (5 O)", "Bader_charge_e": -0.48}]}, "end_over_the_start_eV": {"r²SCAN": 0.32, "HSE06": 0.3, "DD-PBE0": 0.29, "HISS": 0.3, "HSE06, relaxed": 0.3}, "barrier_eV": {"r²SCAN": 1.3, "HSE06": 1.33, "DD-PBE0": 1.36, "HISS": 1.48, "HSE06, relaxed": 1.33}, "barrier's_range_across_methods": {"eV": 0.18, "percent_of_their_mean": 13}, "zero-point_change_eV": -0.06, "rates": {"100 °C": {"prefactor_THz": 160.0, "log10_of_the_rate_per_second": {"r²SCAN": -3.4, "HSE06": -3.8, "DD-PBE0": -4.2, "HISS": -5.8, "HSE06, relaxed": -3.8}, "range_in_decades": 2.4, "H's_rate_over_D's": 1.3}, "250 °C": {"prefactor_THz": 120.0, "log10_of_the_rate_per_second": {"r²SCAN": 1.6, "HSE06": 1.3, "DD-PBE0": 0.9, "HISS": -0.2, "HSE06, relaxed": 1.2}, "range_in_decades": 1.7, "H's_rate_over_D's": 1.2}, "400 °C": {"prefactor_THz": 100.0, "log10_of_the_rate_per_second": {"r²SCAN": 4.3, "HSE06": 4.0, "DD-PBE0": 3.8, "HISS": 2.9, "HSE06, relaxed": 4.0}, "range_in_decades": 1.4, "H's_rate_over_D's": 1.1}}}]}], "note_on_the_runs": "A run of rough relaxations has up to four, with the time of all and the steps of the longest.", "run_times": ["rough r²SCAN relaxations of a search, in our DFT code, 14 runs (175 atoms): 262 to 2,313 s each on 4 vCPUs (AMD EPYC, Intel Xeon).", "rough r²SCAN bands, with their saddles and descents, in our DFT code, 19 runs (175 atoms): 382 to 3,095 s each on 8 vCPUs (AMD EPYC, Intel Xeon).", "rough r²SCAN bands, with their saddles and descents, in our DFT code, 67 runs (175 atoms): 226 to 8,296 s each on 4 vCPUs (AMD EPYC, Intel Xeon).", "r²SCAN saddle search and single point, in our DFT code, 6 runs (175 atoms): 208 to 1,687 s each on 8 vCPUs (AMD EPYC, Intel Xeon).", "single points in HSE06, DD-PBE0, HISS, with the search for lower states, in our DFT code, 6 runs (175 atoms): 42 to 60 s each on one H100.", "HSE06 saddle search and single point, in our DFT code (175 atoms): 36 s on one H100.", "r²SCAN relaxation and single point, in our DFT code, 5 runs (175 atoms): 247 to 822 s each on 8 vCPUs (AMD EPYC, Intel Xeon).", "HSE06 relaxation and single point, in our DFT code, 5 runs (175 atoms): 23 to 30 s each on one H100.", "the whole cell's rough r²SCAN force constants, by finite differences, in our DFT code, 7 runs (175 atoms): 3,301 to 15,460 s each on 16 vCPUs (AMD EPYC, Intel Xeon).", "single points in HSE06, DD-PBE0, HISS, with the search for lower states, in our DFT code, 4 runs (175 atoms): 672 to 1,172 s each on 16 vCPUs (AMD EPYC).", "HSE06 saddle search and single point, in our DFT code, 4 runs (175 atoms): 782 to 1,698 s each on 16 vCPUs (AMD EPYC, Intel Xeon).", "the whole cell's rough r²SCAN force constants, by finite differences, in our DFT code (175 atoms): 262 s on one H100.", "single points in r²SCAN, HSE06, DD-PBE0, HISS, with the search for lower states, in our DFT code, 2 runs (175 atoms): 41 to 70 s each on one H100."]}